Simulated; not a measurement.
{"formula": "RhPdPt2", "space_group": "R-3m", "property": "electric field gradients and quadrupole couplings", "method": {"name": "r²SCAN", "program": "our DFT code", "known_error": "These runs use our DFT code's usual PAW data, as the ground state did."}, "notes": ["The gradients are for atoms at rest. Vzz is the tensor's principal value of largest size. A coupling is the size of eQVzz/h, for the isotope's tabulated quadrupole moment Q (Stone, IAEA, INDC(NDS)-0833, 2021).", "Spin–orbit coupling is left out, which can move the gradients at and beside Pt. In our tests it moved some heavy elements' by next to nothing, and Bi's in Bi₂Se₃ by over half.", "We haven't compared a gradient at Pt with measurement, so the known error doesn't cover it.", "The gradients are those of the magnetic state, whose order, uneven filling of the orbitals or slight distortion can give a site a gradient or an asymmetry that the structure's symmetry forbids. Where it makes a site's atoms differ, the largest is given. An NQR line leaves out the hyperfine field of that order, which would split it.", "The remaining notes are on the crystal's structure and ground state.", "The magnetic orders were compared without spin–orbit coupling, which is strong on Rh, and can change which is lowest.", "r²SCAN can give a metal moments that are too large, or that the real one lacks, and can choose the wrong order."], "caution": "Some of these results are doubtful; see the notes after them.", "values": {"sites": {"Rh": {"Vzz_1e21_V_per_m2": 0.94, "asymmetry": 0.0}, "Pd": {"Vzz_1e21_V_per_m2": -0.56, "asymmetry": 0.0, "isotope": "105Pd", "quadrupole_coupling_size_MHz": 8.88, "highest_NQR_line_MHz": 2.66}, "Pt": {"Vzz_1e21_V_per_m2": 2.54, "asymmetry": 0.0, "Vzz_axis": "along c"}}}, "structure": {"cell": {"a": 2.757, "c": 27.186}, "sites": [["Rh", "3a", 0, 0, 0], ["Pd", "3b", 0, 0, 0.5], ["Pt", "6c", 0, 0, 0.2515]], "relaxed_in": "r²SCAN", "starting_structure": "a calculated one from the Alexandria database"}, "ground_state": {"method": "r²SCAN", "program": "our DFT code", "energy_above_hull_meV_per_atom": 6, "magnetic_order": "ferromagnetic"}, "notes_on_the_results": {"notes": ["By Löwdin's projections in our DFT code, Pt's d orbitals hold 8.91 electrons, and dxy + dx²−y² − (dxz + dyz)/2 − dz² is −0.03, with z along the axis of Vzz. These counts move charge from anions to cations, so they compare only between sites with like neighbours, and to about 0.03 electron. A positive imbalance makes Vzz more positive, but uneven p orbitals, which aren't counted, often outweigh it.", "The gradient at Pd and Pt is what is left of large parts that cancel. In our repeats of gradients over 0.3 × 10²¹ V/m² that passed our other checks, our DFT code's and VASP's sizes differed by over a quarter at 3 of 36 sites of Pd.", "At Rh and Pd, a coarser mesh of k-points may change the gradient by up to a quarter, or by 0.04 × 10²¹ V/m² where it is small."]}, "run_times": {"this_property": ["Our DFT code, r²SCAN single point with electric field gradients (4 atoms, 16,000 k-points, spin-polarised): 52 s on 16 vCPUs (Intel Xeon).", "Our DFT code, r²SCAN single point with electric field gradients on a coarser k-mesh as a check (4 atoms, 6,912 k-points, spin-polarised): 93 s on 4 vCPUs (Intel Xeon).", "Our DFT code, r²SCAN single point (4 atoms, 3,456 k-points, spin-polarised): 86 s on 4 vCPUs (Intel Xeon).", "Together these used 26 vCPU-minutes."]}}